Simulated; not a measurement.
{"title": "Selective deposition: binding and first reactions of Mo(MeCp)(CO)₂(NO) [dicarbonyl(methylcyclopentadienyl)(nitrosyl)molybdenum] on β-Si₃N₄(0001) with 6.0 OH and 6.0 NH per nm²", "notation": "A star marks what is bound to the surface. MeCp is methylcyclopentadienyl, CO is carbonyl and NO is nitrosyl.", "series": [{"series": "Selective deposition: Mo(MeCp)(CO)₂(NO) [dicarbonyl(methylcyclopentadienyl)(nitrosyl)molybdenum] on each surface", "what_changes": "the surface"}, {"series": "Selective deposition: each precursor on β-Si₃N₄(0001) with 6.0 OH and 6.0 NH per nm²", "what_changes": "the precursor"}], "method": {"slab": "The slab was cut from the bulk crystal, with five atomic planes. Its lowest layers are held at the bulk's places, and their cut bonds are capped with H. Its top was annealed with the learned potential PET-MAD-S 1.6, and r²SCAN+rVV10 then chose among several forms. For this record DFT relaxed all but the 60 held atoms of the slab's 150 (Si₄₅N₆₀H₃₆O₉), in a periodic cell of 13.16 by 13.16 Å at 120° (1.50 nm²) that is 30 Å high.", "dft": "Plane-wave PAW DFT, with a cutoff of 540 eV (around which the plane waves fade out), the Γ point alone, Gaussian smearing of 0.01 eV and a dipole correction. Each gas is one molecule in a box, at the same cutoff. Structures were converged on r²SCAN+rVV10's own forces, to 0.03 eV/Å unless a doubt says otherwise, by our optimiser, in which a learned potential only chooses the next point. Each energy is then a single point with a search for lower electronic states, magnetic ones included. The values in HSE06-D3(BJ), optB88-vdW, rev-vdW-DF2 and ωB97M-V are such single points on r²SCAN+rVV10's structures, and not those methods' own minima or saddles.", "search_for_poses": "Poses of the whole molecule were proposed by the learned potential PET-MAD-S 1.6.0 and another learned potential, from 240 starts and by brief heating. DFT relaxed 6 of the lowest. The bound state is the lowest that stayed whole, of those and of the reactions' own starts, and a lower one may exist.", "search_for_reactions": "The sorts of reaction were chosen by rule, from the molecule's groups and the face's sites. Each was searched with the potential PET-MAD (PET-MAD-S 1.6, learned from r²SCAN without spin), with D3(BJ) added, from many docked starts at a few sites of each kind and from the lowest poses, by climbing from half-made bonds and by driving them. A second search with a learned potential proposed further paths. DFT followed the likeliest paths of the likeliest sorts, going by their tops and by how firmly their products are held. A product is its own path's, where one was joined, and a lower one may lie at another site. A saddle has a negative curvature in DFT, and was followed down on both sides unless its outcome says otherwise. No barrier was searched for between the gas, the bound state and a path's own start. A lower path, or another reaction altogether, may exist.", "warnings": "The optimiser's points go through the program's interface for dynamics, which can warn of a trajectory's energy whenever the search jumps to an unrelated structure. A real change of electronic state at a given structure shows against its single point, and is then listed as a doubt.", "states": "All of these are r²SCAN+rVV10's, unless a key names another method. An atom's number is its place in the cell, and a bonded neighbour is any atom within about 1.3 times the sum of the covalent radii, which at a saddle can be a mere contact. Energies count from the surface before the step, with any arriving gas far away. An imaginary wavenumber is from DFT's curvature along a direction that the optimiser's model gave, so its size is a lower limit. A slab's gap and edges are those of the whole thin slab at its k-points, surface states and underside included, so they aren't the material's own. Where a molecule has no bound empty level, its LUMO is a state of its box. The dipole is the whole cell's, and is positive where its positive end is on top. Lists of vibrations hold the other atoms still, and so can give a smaller imaginary one. Positions are those of the molecule and the atoms that hold it, with the vacuum along +z."}, "known_errors": ["This method's transition states missed our check against measurements: r²SCAN+rVV10 put 18 of 19, mostly of small molecules on silicon and metals, lower against the gas than experiments do, and was off by 0.38 eV on average (76% of their mean size, or 3.7 decades in a rate at 250 °C), and rev-vdW-DF2 by 0.30 eV (59%). A second check judged r²SCAN+rVV10's mean errors by pass marks that we fixed beforehand. Its measurements are mostly of small molecules, and its desorptions mostly of weakly bound ones, near 200 K. The 55 free-energy barriers to desorption from metals were 22% off, mostly too high, which passes, but is no better than guessing one value for all (rev-vdW-DF2 was 30% off, mostly too low, and misses). Without Au and Ag r²SCAN+rVV10's error is 32%, which would miss. The 31 on bare oxides and graphite were 18% off, which passes (rev-vdW-DF2 was 29% off, and misses). The 20 prefactors of desorption were 1.5 decades off, mostly too high, which only just passes, but is no better than guessing one value for all. The 16 free-energy barriers to a first reaction on metals were 26% off, mostly too low, which misses (rev-vdW-DF2 was 26% off, mostly too low, and misses). The 14 free-energy barriers to a layer's decomposition on metals were 51% off, mostly too high, which misses, and is no better than guessing one value for all (rev-vdW-DF2 was 50% off, and misses). The worst was four times too high, in a perfect layer that left its fragments no free site, and 3 more layers gave no value. The 10 chances that a precursor reacts at a collision were 4.2 decades off, too high in 8, which misses, and is no better than guessing one value for all (rev-vdW-DF2 was 4.0 decades off, too high in 8, and misses). About half of those references are our estimates from the dose that saturates a face, whereas the calculation is for its best site. The 12 chances that H₂ or CH₄ reacts at a collision with a metal were 1.6 decades off, too high in 12, which passes (rev-vdW-DF2 was 1.0 decades off, too high in 10, and passes). The 43 full layers' densities were 27% off, which misses. On metals the outcome was right for 42 of 43 molecules that react on heating, and 18 of 27 that leave whole, which misses. Another 5 of its slowest cases hadn't ended. No rate was checked for a precursor of Mo, Ru or Hf, on a native oxide, or for any precursor on a layer.", "In r²SCAN+rVV10, 39 bound states moved by 0.02 eV on average (1% of the binding), and by 0.2 eV at most. The tops of 34 fastest reactions moved by 0.11 eV (11% of the barrier): four were lower by 0.1 to 0.5 eV, and three were higher, the worst by 0.8 and 1.2 eV. Once a slower reaction's top fell by 0.5 eV, which made it the fastest. Both searches share their potentials and their rules for sites, so they can miss the same path.", "Outside the rates, energies are electronic ones, extrapolated to no smearing, with no zero-point, thermal or entropy terms and no spin–orbit coupling. They hold for this slab and coverage, and the slab's size wasn't varied for this case.", "The face is one ideal slab, without steps, defects or impurities other than any that its description names, and it carries one such molecule in each cell.", "These are calculated steps on ideal slabs, and no forecast of whether or where a film grows, even where the methods agree. A rule that we built on such steps called 22 of 50 published cases of selective deposition rightly (44%), where always saying “no selectivity” gets 25.", "The hydroxylated Si₃N₄ slab isn't in its lowest form. The values here count from the slab as it was prepared, unless they say otherwise."], "doubts": ["Some of these results are doubtful; see the notes after them."], "binding": {"value": {"quantity": "adsorption energy, which is negative where it binds. With its sign turned it's the barrier to desorption, if none lies in the way of adsorption", "eV": {"r²SCAN+rVV10": -0.82, "HSE06-D3(BJ)": -0.82, "optB88-vdW": -0.9, "rev-vdW-DF2": -0.65, "ωB97M-V": -0.89}, "agreement": "The slab's 5 methods with dispersion agree on the sign, and span 0.25 eV, or 30% of r²SCAN+rVV10's value."}, "relaxed_poses_above_the_lowest_in_r²SCAN+rVV10_eV": "0.00, 0.02, 0.02, 0.04, 0.08, 0.15. These are the relaxations' own energies, before any search for a lower magnetic state.", "held_by": "1 hydrogen bond between its O and the face's H", "shortest_distances_Å": {"its O to the face's H": 2.12}, "states": {"the surface alone": {"bonded_neighbours_Å": {"H136": "O133 0.97", "H143": "O140 0.97"}, "bader_charges_e": {"H136": 0.61, "H143": 0.61}, "gap_eV": {"r²SCAN+rVV10": 4.69, "HSE06-D3(BJ)": 5.07}, "band_edges_from_the_vacuum_eV": {"r²SCAN+rVV10": {"highest_filled": -6.61, "lowest_empty": -1.92}, "HSE06-D3(BJ)": {"highest_filled": -7.25, "lowest_empty": -2.17}}, "dipole_e_Å": -1.2}, "the free molecule": {"bonded_neighbours_Å": {"Mo151": "N169 1.81, C167 1.98, C165 1.98, C156 2.35, C157 2.36, C155 2.37, C152 2.38, C153 2.40", "C165": "O166 1.15, Mo151 1.98", "O166": "C165 1.15"}, "bader_charges_e": {"Mo151": 1.51, "C165": 0.86, "O166": -1.19}, "homo_lumo_gap_eV": {"r²SCAN+rVV10": 2.92, "HSE06-D3(BJ)": 3.74}}, "the bound molecule": {"bonded_neighbours_Å": {"H136": "O133 0.97", "H143": "O140 0.96", "Mo151": "N169 1.81, C165 1.96, C167 1.98, C156 2.36, C155 2.36, C157 2.36, C152 2.38, C153 2.39", "C165": "O166 1.16, Mo151 1.96", "O166": "C165 1.16"}, "bader_charges_e": {"H136": 0.61, "H143": 0.63, "Mo151": 1.54, "C165": 0.84, "O166": -1.22, "sum over the atoms from the gas": 0.01}, "gap_eV": {"r²SCAN+rVV10": 2.84, "HSE06-D3(BJ)": 3.66}, "dipole_e_Å": -0.72}}, "vibrations": {"method": "r²SCAN+rVV10, harmonic, with imaginary wavenumbers written as negative", "moving_atoms": "C8H8MoNO3", "zero_point_energy_less_the_reactants_eV": 0.02, "wavenumbers_per_cm": [3693, 3240, 3231, 3224, 3215, 3127, 3091, 3024, 2048, 1965, 1724, 1507, 1492, 1479, 1423, 1406, 1393, 1364, 1255, 1249, 1078, 1064, 1048, 1042, 991, 938, 918, 875, 868, 861, 827, 808, 644, 636, 631, 627, 612, 610, 572, 479, 470, 464, 456, 401, 380, 357, 347, 331, 315, 177, 143, 124, 114, 101, 93, 85, 70, 58, 50, 41, 31, 25, 21]}, "positions_Å": "O133 -4.50 12.82 14.32; H136 -4.69 11.87 14.27; O140 -8.89 12.50 14.34; H143 -7.98 12.47 14.65; Mo151 -4.18 10.21 17.36; C152 -4.23 7.87 16.92; C153 -3.17 8.10 17.85; C154 -1.72 7.78 17.64; C155 -3.76 8.61 19.04; C156 -5.17 8.68 18.85; C157 -5.45 8.22 17.54; H158 -4.11 7.49 15.91; H159 -1.44 7.94 16.60; H160 -1.53 6.73 17.88; H161 -1.08 8.39 18.27; H162 -3.22 8.87 19.94; H163 -5.89 9.00 19.58; H164 -6.42 8.16 17.07; C165 -5.73 11.10 16.55; O166 -6.67 11.57 16.06; C167 -3.99 11.72 18.63; O168 -3.86 12.56 19.39; N169 -3.00 10.94 16.19; O170 -2.20 11.36 15.43"}, "reactions": [{"sort": "exchange of its MeCp with the face's O–H", "equation": "O–H* + Mo(MeCp)(CO)₂(NO) → O–Mo(CO)₂(NO)* + MeCpH", "outcome": "DFT joined no sound path from the reactants to the product. A proposed top converged to a saddle, which wasn't followed down.", "doubts": ["Some of these results are doubtful; see the notes after them."], "values": [{"quantity": "barrier, from the bound molecule to the highest saddle", "eV": {"r²SCAN+rVV10": 1.58, "HSE06-D3(BJ)": 1.6, "optB88-vdW": 1.52, "rev-vdW-DF2": 1.57, "ωB97M-V": 1.85}, "agreement": "The slab's 5 methods with dispersion span 0.33 eV, or 21% of r²SCAN+rVV10's value."}, {"quantity": "energy of the highest saddle, from the reactants apart", "eV": {"r²SCAN+rVV10": 0.76, "HSE06-D3(BJ)": 0.77, "optB88-vdW": 0.62, "rev-vdW-DF2": 0.92, "ωB97M-V": 0.97}, "agreement": "The slab's 5 methods with dispersion agree on the sign, and span 0.35 eV, or 46% of r²SCAN+rVV10's value."}, {"quantity": "reaction energy with the by-product in the gas, from the reactants apart", "eV": {"r²SCAN+rVV10": 0.92, "HSE06-D3(BJ)": 0.78, "optB88-vdW": 0.79, "rev-vdW-DF2": 1.0, "ωB97M-V": 1.01}, "agreement": "The slab's 5 methods with dispersion agree on the sign, and span 0.23 eV, or 25% of r²SCAN+rVV10's value."}], "notes": ["HSE06-D3(BJ)'s values are less sure, since the program warned of the saddle (dispersion reference change)."], "states": [{"state": "the saddle", "lengths_Å": {"H144–C152": 1.36, "Mo151–O141": 2.25, "O141–H144": 1.25, "Mo151–O135": 3.97, "Mo151–C152": 3.1, "Mo151–C153": 2.79, "Mo151–C155": 2.45, "Mo151–C156": 2.58, "Mo151–C157": 3.01}, "imaginary_wavenumber_per_cm": 1095, "bonded_neighbours_Å": {"O135": "H138 0.97, Si87 1.63", "O141": "H144 1.25, Si90 1.63, Mo151 2.25", "H144": "O141 1.25, C152 1.36", "Mo151": "N169 1.80, C167 1.94, C165 1.97, C155 2.45, C156 2.58, O141 2.25", "C152": "H158 1.09, H144 1.36, C157 1.45, C153 1.46", "C153": "C155 1.39, C152 1.46, C154 1.49", "C155": "H162 1.08, C153 1.39, C156 1.44, Mo151 2.45", "C156": "H163 1.08, C157 1.38, C155 1.44, Mo151 2.58", "C157": "H164 1.08, C156 1.38, C152 1.45"}, "bader_charges_e": {"O135": -1.46, "O141": -1.5, "H144": 0.43, "Mo151": 1.6, "C152": -0.22, "C153": -0.07, "C155": -0.17, "C156": -0.14, "C157": -0.06}, "gap_eV": {"r²SCAN+rVV10": 2.75, "HSE06-D3(BJ)": 3.56}, "dipole_e_Å": -0.89}, {"state": "the surface after the step", "is": "a minimum", "lengths_Å": {"Mo151–O133": 2.0}, "bonded_neighbours_Å": {"O133": "Si85 1.58, Mo151 2.00", "Mo151": "N169 1.82, N103 2.51, C165 1.92, C167 1.96, O133 2.00"}, "bader_charges_e": {"O133": -1.53, "Mo151": 1.68}, "gap_eV": {"r²SCAN+rVV10": 3.14, "HSE06-D3(BJ)": 3.97}, "band_edges_from_the_vacuum_eV": {"r²SCAN+rVV10": {"highest_filled": -6.48, "lowest_empty": -3.34}, "HSE06-D3(BJ)": {"highest_filled": -6.92, "lowest_empty": -2.96}}, "dipole_e_Å": -1.5, "other_bonds_since_the_reactants": "N103–Mo151 formed"}], "vibrations_at_its_top": {"method": "r²SCAN+rVV10, harmonic, with imaginary wavenumbers written as negative", "moving_atoms": "C8H10MoN2O4", "zero_point_energy_less_the_reactants_eV": -0.12, "wavenumbers_per_cm": [3505, 3479, 3220, 3205, 3199, 3142, 3113, 3080, 3016, 2068, 1999, 1752, 1527, 1495, 1474, 1461, 1427, 1413, 1404, 1345, 1251, 1219, 1159, 1119, 1110, 1044, 1040, 1006, 990, 966, 940, 918, 874, 861, 848, 838, 824, 777, 745, 669, 656, 640, 631, 616, 610, 608, 601, 508, 486, 469, 460, 456, 429, 417, 358, 350, 332, 312, 247, 227, 201, 146, 138, 124, 114, 107, 94, 87, 75, 73, 68, 44, 33, 29, -1098]}, "positions_Å": {"the saddle": "Si87 8.10 6.01 13.01; Si90 10.48 7.80 13.07; O133 8.65 12.79 14.30; O135 8.60 5.17 14.32; H136 8.44 11.84 14.21; H138 8.44 4.22 14.24; O141 10.93 8.51 14.46; H144 11.03 9.66 14.93; Mo151 10.75 7.66 16.54; C152 11.18 10.65 15.85; C153 10.14 10.37 16.83; C154 8.71 10.78 16.76; C155 10.73 9.69 17.90; C156 12.15 9.54 17.63; C157 12.42 10.17 16.42; H158 11.14 11.55 15.24; H159 8.20 10.34 15.90; H160 8.63 11.86 16.68; H161 8.17 10.45 17.65; H162 10.24 9.46 18.83; H163 12.87 9.10 18.29; H164 13.39 10.23 15.96; C165 10.84 6.96 18.37; O166 10.89 6.51 19.43; C167 8.84 7.30 16.61; O168 7.72 7.09 16.71; N169 10.97 5.94 16.06; O170 11.02 4.78 15.91", "the surface after the step": "Si87 8.11 6.01 13.02; Si90 10.48 7.78 13.01; N103 8.82 10.31 13.02; O133 8.55 12.81 14.34; O135 8.64 5.19 14.32; H138 8.44 4.24 14.27; O141 10.98 8.63 14.31; H144 11.89 8.95 14.23; Mo151 8.81 11.13 15.39; C165 10.66 11.08 15.88; O166 11.78 10.99 16.17; C167 8.51 11.90 17.17; O168 8.35 12.33 18.22; N169 8.74 9.48 16.15; O170 8.68 8.40 16.59"}, "notes_on_the_results": {"doubts": ["Its saddle is DFT's version of a proposed path's top, and wasn't joined to the reactants and the product, so a higher one may lie on the way."]}}, {"sort": "loss of its CO to the gas", "equation": "Mo(MeCp)(CO)₂(NO) → Mo(MeCp)(CO)(NO)* + CO", "reacting_bonds": {"where_the_path's_search_began": "at an OH bonded to one Si", "bonds_to_form": ["Mo151–O141"], "bonds_to_break": ["Mo151–C165"]}, "outcome": "One saddle was found on the path. DFT relaxed another start at this site to a minimum with the by-product still adsorbed, and that gives the products on the surface. No way to it was joined. The by-product was then taken away and the rest relaxed by DFT, with no saddle for its leaving searched for.", "doubts": ["Some of these results are doubtful; see the notes after them."], "values": [{"quantity": "barrier, from the bound molecule to the highest saddle", "eV": {"r²SCAN+rVV10": 1.64, "HSE06-D3(BJ)": 1.56, "optB88-vdW": 1.56, "rev-vdW-DF2": 1.6, "ωB97M-V": 1.35}, "agreement": "The slab's 5 methods with dispersion span 0.29 eV, or 18% of r²SCAN+rVV10's value."}, {"quantity": "energy of the highest saddle, from the reactants apart", "eV": {"r²SCAN+rVV10": 0.82, "HSE06-D3(BJ)": 0.74, "optB88-vdW": 0.66, "rev-vdW-DF2": 0.96, "ωB97M-V": 0.47}, "agreement": "The slab's 5 methods with dispersion agree on the sign, and span 0.49 eV, or 60% of r²SCAN+rVV10's value."}, {"quantity": "reaction energy with all the products on the surface, from the reactants apart", "eV": {"r²SCAN+rVV10": 0.44, "HSE06-D3(BJ)": 0.22, "optB88-vdW": 0.27, "rev-vdW-DF2": 0.58, "ωB97M-V": -0.13}, "agreement": "The slab's 5 methods with dispersion disagree on the sign, and span 0.71 eV, or 161% of r²SCAN+rVV10's value."}, {"quantity": "reaction energy with the by-product in the gas, from the reactants apart", "eV": {"r²SCAN+rVV10": 0.67, "HSE06-D3(BJ)": 0.46, "optB88-vdW": 0.54, "rev-vdW-DF2": 0.78, "ωB97M-V": 0.11}, "agreement": "The slab's 5 methods with dispersion agree on the sign, and span 0.67 eV, or 100% of r²SCAN+rVV10's value."}, {"quantity": "desorption energy of the by-product, which includes the surface's relaxation afterwards, with no barrier searched for", "eV": {"r²SCAN+rVV10": 0.23, "HSE06-D3(BJ)": 0.25, "optB88-vdW": 0.27, "rev-vdW-DF2": 0.2, "ωB97M-V": 0.23}, "agreement": "The slab's 5 methods with dispersion agree on the sign, and span 0.07 eV, or 30% of r²SCAN+rVV10's value."}], "states": [{"state": "the saddle", "is": "a saddle", "energy_eV": 0.82, "lengths_Å": {"Mo151–O141": 2.37, "Mo151–C165": 2.68}, "angles_deg": {"C165–Mo151–O141": 68}, "imaginary_wavenumber_per_cm": 54, "bonded_neighbours_Å": {"O141": "H144 0.99, Si90 1.66, Mo151 2.37", "Mo151": "N169 1.77, C167 1.96, C152 2.29, C153 2.31, C155 2.37, C157 2.38, C156 2.41, C165 2.68, O141 2.37", "C165": "O166 1.13, Mo151 2.68"}, "bader_charges_e": {"O141": -1.48, "Mo151": 1.58, "C165": 1.09}, "gap_eV": {"r²SCAN+rVV10": 2.03, "HSE06-D3(BJ)": 2.86}, "dipole_e_Å": -0.74}, {"state": "the products together on the surface", "bonded_neighbours_Å": {"O141": "H144 1.01, Si90 1.66, Mo151 2.21", "Mo151": "N169 1.78, C167 1.96, C155 2.27, C153 2.29, C152 2.37, C156 2.38, C157 2.43, O141 2.21", "C165": "O166 1.12"}, "bader_charges_e": {"O141": -1.49, "Mo151": 1.58, "C165": 1.2}, "gap_eV": {"r²SCAN+rVV10": 2.38, "HSE06-D3(BJ)": 3.28}, "dipole_e_Å": -0.81}, {"state": "the product without its by-product", "bonded_neighbours_Å": {"O141": "H144 1.01, Si90 1.66, Mo151 2.22", "Mo151": "N169 1.78, C167 1.96, C155 2.27, C153 2.29, C152 2.37, C156 2.38, C157 2.43, O141 2.22"}, "bader_charges_e": {"O141": -1.49, "Mo151": 1.58}, "gap_eV": {"r²SCAN+rVV10": 2.38, "HSE06-D3(BJ)": 3.29}, "dipole_e_Å": -0.82}], "notes_on_the_results": {"doubts": ["Another proposed path, which might be lower, came to nothing in DFT. It reacted in another way first."]}}], "other_sorts_that_were_searched": [{"sort": "exchange of its MeCp with the face's N–H", "equation": "N–H* + Mo(MeCp)(CO)₂(NO) → N–Mo(CO)₂(NO)* + MeCpH", "outcome": "The potential ranked it behind those above, so DFT didn't follow it."}], "rates": {"about": "Rates are by transition-state theory, from each named method's energies on r²SCAN+rVV10's structures, with a value for each temperature. The spread is the range of the methods' logarithms. rev-vdW-DF2 and optB88-vdW are close kin, so their agreement shows little. Gases are ideal, with their translation, rigid rotation, symmetry number and spin. Calculated vibrations are r²SCAN+rVV10's harmonic ones, of the whole molecule and of the surface's light atoms that it engages. A small imaginary one counts as real, and any under 50 cm⁻¹ is raised to that. Every site is taken to cover 0.2 nm², to match the calculated one, to ignore its neighbours and to trap each molecule that strikes it while it's empty. Desorption follows from that by detailed balance. “At once” marks a constant over kT/h, about 10¹³ s⁻¹, where this theory fails and no spread is given. A reaction's rate is how fast an unreacted site is converted for good, if that were its only reaction. A product can fall back until its by-product leaves, or until a further step uses it up, which is assumed to take a second. Only the time that a site spends unreacted is counted, so a rate can exceed that step's. The rate includes the wait for a molecule, so it can't exceed the collisions, and methods that all reach that limit may still differ on the barrier. Tunnelling, other conformers and a weakly bound molecule's free gliding are left out, so the spread isn't the whole error. These are single steps on an ideal face, and not rates of growth.", "celsius": [150, 250, 350, 450], "gas_pressure_Pa": 10, "log10_collisions_with_a_site_per_second": [4.2, 4.2, 4.1, 4.1], "the_whole_molecule": {"vibrations": "calculated", "entropy_of_adsorption_J_per_mol_K_at_250_C_and_1_bar": -189, "desorption": {"log10_prefactor_per_second_at_250_C": 17.8, "arrhenius_activation_energy_eV_at_250_C": {"r²SCAN+rVV10": 0.71, "rev-vdW-DF2": 0.53, "optB88-vdW": 0.79, "HSE06-D3(BJ)": 0.71, "ωB97M-V": 0.77}, "log10_rate_constant_per_second": {"r²SCAN+rVV10": [9.3, 11.0, 12.1, 12.8], "rev-vdW-DF2": [11.4, 12.7, "at once", "at once"], "optB88-vdW": [8.4, 10.3, 11.5, 12.3], "HSE06-D3(BJ)": [9.4, 11.0, 12.1, 12.8], "ωB97M-V": [8.6, 10.4, 11.6, 12.4], "spread": [3.0, 2.4, null, null]}}, "log10_share_of_sites_taken_if_it_did_not_react": {"r²SCAN+rVV10": [-5.1, -6.8, -8.0, -8.7], "rev-vdW-DF2": [-7.2, -8.5, -9.4, -10.0], "optB88-vdW": [-4.2, -6.1, -7.3, -8.2], "HSE06-D3(BJ)": [-5.2, -6.8, -8.0, -8.7], "ωB97M-V": [-4.4, -6.2, -7.5, -8.3], "spread": [3.0, 2.4, 2.1, 1.8]}}, "reactions": [{"equation": "O–H* + Mo(MeCp)(CO)₂(NO) → O–Mo(CO)₂(NO)* + MeCpH", "vibrations": "calculated", "over_its_transition_state_from_the_bound_molecule": {"log10_prefactor_per_second_at_250_C": 12.1, "arrhenius_activation_energy_eV_at_250_C": {"r²SCAN+rVV10": 1.44, "rev-vdW-DF2": 1.44, "optB88-vdW": 1.39, "HSE06-D3(BJ)": 1.46, "ωB97M-V": 1.71}, "log10_rate_constant_per_second": {"r²SCAN+rVV10": [-5.1, -1.8, 0.4, 2.0], "rev-vdW-DF2": [-5.0, -1.7, 0.5, 2.1], "optB88-vdW": [-4.4, -1.3, 0.9, 2.4], "HSE06-D3(BJ)": [-5.3, -2.0, 0.3, 1.9], "ωB97M-V": [-8.3, -4.4, -1.8, 0.1], "spread": [3.9, 3.1, 2.7, 2.3]}}, "log10_chance_that_a_colliding_molecule_reacts_before_it_leaves": {"r²SCAN+rVV10": [-14.4, -12.8, -11.7, -10.8], "rev-vdW-DF2": [-16.4, -14.4, -13.0, -12.0], "optB88-vdW": [-12.9, -11.5, -10.6, -9.9], "HSE06-D3(BJ)": [-14.7, -13.0, -11.8, -10.9], "ωB97M-V": [-16.9, -14.8, -13.4, -12.3], "spread": [4.0, 3.3, 2.8, 2.4]}, "log10_rate_per_site_per_second_if_it_were_the_only_reaction": {"r²SCAN+rVV10": [-10.2, -8.6, -7.5, -6.7], "rev-vdW-DF2": [-12.2, -10.3, -8.9, -7.9], "optB88-vdW": [-8.7, -7.4, -6.5, -5.8], "HSE06-D3(BJ)": [-10.5, -8.8, -7.7, -6.8], "ωB97M-V": [-12.7, -10.7, -9.2, -8.2], "spread": [4.0, 3.3, 2.7, 2.4]}}, {"equation": "Mo(MeCp)(CO)₂(NO) → Mo(MeCp)(CO)(NO)* + CO", "vibrations": "calculated", "over_its_transition_state_from_the_bound_molecule": {"log10_prefactor_per_second_at_250_C": 12.6, "log10_rate_constant_per_second": {"r²SCAN+rVV10": [-6.4, -2.7, -0.3, 1.5], "rev-vdW-DF2": [-5.9, -2.4, 0.0, 1.8], "optB88-vdW": [-5.5, -2.0, 0.3, 2.0], "HSE06-D3(BJ)": [-5.5, -2.0, 0.3, 2.0], "ωB97M-V": [-2.9, 0.0, 2.1, 3.5], "spread": [3.5, 2.7, 2.4, 2.0]}}, "log10_rate_per_site_per_second_if_it_were_the_only_reaction": {"r²SCAN+rVV10": [-11.5, -9.6, -8.2, -7.2], "rev-vdW-DF2": [-13.2, -10.9, -9.3, -8.2], "optB88-vdW": [-9.7, -8.1, -7.0, -6.2], "HSE06-D3(BJ)": [-10.6, -8.8, -7.6, -6.7], "ωB97M-V": [-7.3, -6.2, -5.4, -4.8], "spread": [5.9, 4.7, 3.9, 3.4]}}]}, "notes_on_the_results": {"doubts": ["The crystal's own narrow channels run straight through the slab, to its held back. Its lowest empty level lies at its back.", "D3's coefficients for Mo switch near these structures, by a step of about 0.09 eV for each such atom, so HSE06-D3(BJ)'s values are less sure."]}, "run_times": ["placing of the adsorbate's starts, by geometry alone: 10 s on 4 vCPUs (Intel Xeon).", "relaxations with a learned potential, and not DFT, 2 runs (170 atoms): 2 to 73 s each on one shared H100.", "anneals by molecular dynamics, and relaxations with a learned potential, and not DFT, 4 runs (156 to 170 atoms): 32 to 79 s each on one shared H100.", "search for poses with the learned potential PET-MAD-S 1.6.0 and D3 (170 atoms): 1,862 s on 16 vCPUs (AMD EPYC).", "r²SCAN+rVV10 relaxation, with the learned potential PET-MAD choosing the steps, 18 runs (150 to 170 atoms): 42 to 425 s each on 16 vCPUs (AMD EPYC, Intel Xeon).", "r²SCAN+rVV10 single point, with a search for lower electronic states, 21 runs (150 to 170 atoms): 46 to 477 s each on 16 vCPUs (AMD EPYC, Intel Xeon).", "r²SCAN+rVV10 relaxation of a molecule in the DFT code, with the learned potential PET-MAD choosing the steps (20 atoms): 102 s on 16 vCPUs (Intel Xeon).", "r²SCAN+rVV10 single point of a molecule in the DFT code, with a search for lower electronic states (20 atoms): 65 s on 16 vCPUs (AMD EPYC).", "search for the step's paths with the learned potential PET-MAD and D3(BJ), 3 runs (170 atoms): 4,263 to 9,295 s each on 32 vCPUs (AMD EPYC).", "first guesses at the step's saddles with the learned potential PET-MAD and D3(BJ), 3 runs (170 atoms): 488 to 610 s each on 16 vCPUs (AMD EPYC, Intel Xeon).", "searches for saddles and their ends with a learned potential, and not DFT, 9 runs (170 atoms): 28 to 647 s each on one shared H100.", "turning groups about their bonds, with no energies, 3 runs: 3 to 4 s each on 4 vCPUs (AMD EPYC).", "checks of the proposed structures with the learned potential PET-MAD and D3(BJ), 3 runs (170 atoms): 376 to 460 s each on 8 vCPUs (AMD EPYC, Intel Xeon).", "r²SCAN+rVV10 search for saddles and their ends in the DFT code, with the learned potential PET-MAD choosing the steps, 3 runs (170 atoms): 1,476 to 8,546 s each on 32 vCPUs (AMD EPYC, Intel Xeon).", "r²SCAN+rVV10 relaxation of a molecule in the DFT code, with the learned potential PET-MAD choosing the steps, 3 runs (2 to 14 atoms): 16 to 68 s each on 8 vCPUs (AMD EPYC, Intel Xeon).", "r²SCAN+rVV10 single point of a molecule in the DFT code, with a search for lower electronic states, 3 runs (2 to 14 atoms): 27 to 45 s each on 8 vCPUs (AMD EPYC, Intel Xeon).", "rev-vdW-DF2 single point of a molecule in the DFT code, with a search for lower electronic states (20 atoms): 19 s on 16 vCPUs (AMD EPYC).", "optB88-vdW single point of a molecule in the DFT code, with a search for lower electronic states (20 atoms): 22 s on 16 vCPUs (AMD EPYC).", "HSE06-D3(BJ) single point of a molecule in the DFT code, with a search for lower electronic states (20 atoms): 12 s on one H100.", "ωB97M-V single point of a molecule in the DFT code, with a search for lower electronic states (20 atoms): 24 s on one H100.", "rev-vdW-DF2 single point of a molecule in the DFT code, with a search for lower electronic states, 3 runs (2 to 14 atoms): 22 to 33 s each on 8 vCPUs (AMD EPYC, Intel Xeon).", "optB88-vdW single point of a molecule in the DFT code, with a search for lower electronic states, 3 runs (2 to 14 atoms): 9 to 31 s each on 8 vCPUs (AMD EPYC, Intel Xeon).", "HSE06-D3(BJ) single point of a molecule in the DFT code, with a search for lower electronic states, 3 runs (2 to 14 atoms): 9 to 52 s each on 8 vCPUs (AMD EPYC, Intel Xeon).", "ωB97M-V single point of a molecule in the DFT code, with a search for lower electronic states, 3 runs (2 to 14 atoms): 44 to 108 s each on 8 vCPUs (AMD EPYC, Intel Xeon).", "rev-vdW-DF2 single point, with a search for lower electronic states, 6 runs (150 to 170 atoms): 41 to 139 s each on 16 vCPUs (AMD EPYC, Intel Xeon).", "optB88-vdW single point, with a search for lower electronic states, 6 runs (150 to 170 atoms): 40 to 185 s each on 16 vCPUs (AMD EPYC, Intel Xeon).", "HSE06-D3(BJ) single point, with a search for lower electronic states (150 atoms): 17 s on one H200.", "ωB97M-V single point, with a search for lower electronic states (150 atoms): 26 s on one H200.", "rev-vdW-DF2 single points on 4 structures in the DFT code, with a search for lower electronic states, 2 runs (170 atoms): 495 to 737 s each on 16 vCPUs (Intel Xeon).", "optB88-vdW single points on 4 structures in the DFT code, with a search for lower electronic states, 2 runs (170 atoms): 476 to 730 s each on 16 vCPUs (Intel Xeon).", "HSE06-D3(BJ) single points on 4 structures in the DFT code, with a search for lower electronic states, 2 runs (170 atoms): 1,190 to 2,126 s each on 16 vCPUs (AMD EPYC, Intel Xeon).", "ωB97M-V single points on 4 structures in the DFT code, with a search for lower electronic states (170 atoms): 13,803 s on 16 vCPUs (Intel Xeon).", "search for the lowest product with the learned potential PET-MAD and D3(BJ) (170 atoms): 730 s on 16 vCPUs (AMD EPYC).", "r²SCAN+rVV10 search near a path's top in the DFT code, with the learned potential PET-MAD choosing the steps, 2 runs (170 atoms): 159 to 370 s each on 16 vCPUs (AMD EPYC).", "HSE06-D3(BJ) single point, with a search for lower electronic states, 5 runs (156 to 170 atoms): 292 to 945 s each on 16 vCPUs (AMD EPYC, Intel Xeon).", "ωB97M-V single point, with a search for lower electronic states, 5 runs (156 to 170 atoms): 1,002 to 2,628 s each on 16 vCPUs (AMD EPYC, Intel Xeon).", "a run of the DFT code that needed more memory (168 atoms): 1,383 s on 16 vCPUs (Intel Xeon).", "ωB97M-V single points on 4 structures in the DFT code, with a search for lower electronic states (170 atoms): 9,252 s on 32 vCPUs (Intel Xeon).", "r²SCAN+rVV10 force constants by finite differences in the DFT code, 24 runs (20 to 170 atoms): 134 to 1,582 s each on 16 vCPUs (AMD EPYC, Intel Xeon).", "r²SCAN+rVV10 force constants by finite differences in the DFT code, 2 runs (2 to 14 atoms): 28 to 1,130 s each on 8 vCPUs (AMD EPYC, Intel Xeon)."]}